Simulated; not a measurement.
{"film": "amorphous Ta₃N₅", "guest": "W", "method": "Plane-wave PAW DFT in our DFT code, at Γ, in fixed periodic cells with one added atom of the guest. Many starts were proposed by a learned potential, and r²SCAN found every structure here, with a cutoff of 330 eV, coarse grids and a held total spin. Energies are single points at those structures, with a free spin and the program's search for lower electronic states, in r²SCAN, r²SCAN+rVV10 and PBEsol at 570 eV, and in HSE06 and DD-PBE0 at 510 eV. (The cutoffs are smooth, and the program's warnings quote their upper ends, 10% higher.) Another method may prefer another site, spin or path than r²SCAN's. DD-PBE0 is PBE0 with 1/ε∞ of exact exchange, here 0.11. A full shell with a wide gap was tested for a magnetic state only in r²SCAN. There is no spin–orbit coupling, and no thermal or zero-point term. A cell's highest filled and lowest empty Kohn–Sham levels are given where they lie at the guest, shifted for its images, which can put them outside the gap.", "cells": "The film is modelled by 5 periodic cells, with no surface, which were chosen from 8 for a low energy and a wide gap. They were quenched from the melt, with springs to keep hot anions from pairing: 3 by the learned potential NEP89, under 1 GPa, at a median of about 40 K/ps and 2 by the learned potential PET-MAD-S 1.6 at a median of about 300 K/ps. The learned potential PET-MAD-S 1.6 then annealed each briefly and kept whichever of 230 or more local disturbances lowered it, and r²SCAN+rVV10 relaxed it to zero stress. This record uses 2 of them.", "check_against_measurements": "We found no measured energy of solution or charge level to check these against. Ten ions' bonds in silica, two silicate glasses and As₂Se₃ were a mean of 3.7% from those in X-ray absorption, and mostly too long, which missed our mark of 3%. The measured ions have compensating charges nearby, which these lack, and six are in a glass of another composition.", "known_errors": "Cells scatter by a median 0.14 eV, and in 10 trials another seed's first search moved the stablest energy by a mean of 0.15 eV (each about 6% of a typical one), and at worst by 0.65 eV. In cells four times as large, 9 energies at charge +1 moved by a mean of 0.02 eV (about 1%), 16 at +2 by 0.10 eV (2%), and 10 at higher charges by 0.25 eV (5%), and at worst by 0.53 eV. About a tenth of charged sites have a potential that is centred away from the guest, and can be further off. VASP's r²SCAN, at the same structures, differed from 21 energies of solution by a mean of 0.04 eV (1.5%). A search twice as hard found a site over 0.1 eV lower for 16 of 81 charges, and ended that much higher for 3. Real films have rarer and deeper sites, and other defects, than a few small cells do, and their density may differ.", "film_alone": {"atoms_in_a_cell": {"N": 70, "Ta": 42}, "density_g_per_cm3": 10.28, "r²SCAN_permittivity_at_Γ_as_a_median_of_three_cells": {"static": 42.15, "optical": 8.98}, "gap_at_Γ_eV": {"r²SCAN": 1.71, "r²SCAN+rVV10": 1.7, "PBEsol": 1.41, "HSE06": 2.33, "DD-PBE0": 2.14}}, "definitions": "An energy of solution is that of moving one atom from its own crystal (bcc W, relaxed in each semilocal method on a dense mesh), or from the vacuum, to the lowest site found in a cell. Any electrons go to or from the middle of that method's gap. A real contact sets another Fermi level, and each eV higher adds the charge × 1 eV, so a negative energy needn't mean that the metal dissolves. A charge is the whole cell's, and needn't be the guest's oxidation state. Its images are corrected by Kumagai and Oba's scheme. Charges from 0 to +6 were tried. A learned potential relaxed over 100 starts in a cell, in its voids and its bonds, and at each charge r²SCAN relaxed the lowest few and some others. The guest replaces no atom, so a slow reaction with the film could end lower. A charge has values only if r²SCAN leaves no loose electron, hole or spin in the film in at least half of the cells, though the film's own bonds may take up or give a pair of electrons. A level under 0 or over the gap lies in a band. Two of the film's atoms count as bonded up to 0.33 Å over their covalent radii's sum, unless both are Si, Ge, B or P and they share two or more N, O or C neighbours. A bond is listed as broken or made only if their distance also changes by over 0.5 Å, and a metal's contacts with metals, Si or Ge aren't listed.", "references'_moments_μB": {"the_free_atom": 6.0}, "methods_agree_on": {"the_sign_from_its_crystal": true, "the_sign_from_the_free_atom": true}, "doubts": ["Some of these results are doubtful; see the notes after them."], "notes_on_the_results": {"doubts": ["At charge +2 in cell 1, in r²SCAN, r²SCAN+rVV10, PBEsol, HSE06 and DD-PBE0, an electron lies in the film, away from the guest.", "At charge +2 in cell 1, the film ends 1.21 eV lower in r²SCAN once the guest is taken out again, and that gain isn't counted.", "At charge +2 in cell 2, in PBEsol, an electron lies in the film, away from the guest.", "At charge +2 in cell 2, the film ends 0.09 eV lower in r²SCAN once the guest is taken out again, and that gain isn't counted.", "At charge +2, the cells' sites rank quite differently in PBEsol than in r²SCAN, so the mean there is probably too high, and its levels unsure.", "At charge +3 in cell 1, in r²SCAN, r²SCAN+rVV10, PBEsol, HSE06 and DD-PBE0, an electron lies in the film, away from the guest.", "At charge +3 in cell 1, the program questions the state or energy in DD-PBE0 (gap_may_close).", "At charge +3 in cell 1, the film ends 1.21 eV lower in r²SCAN once the guest is taken out again, and that gain isn't counted.", "At charge +3 in cell 2, the charge may only just stay at the guest, as it didn't in the search's first look, which can have been at another site.", "At charge +3 in cell 2, the film ends 0.09 eV lower in r²SCAN once the guest is taken out again, and that gain isn't counted.", "At charge +4 in cell 1, in r²SCAN, r²SCAN+rVV10, PBEsol, HSE06 and DD-PBE0, an electron lies in the film, away from the guest.", "At charge +4 in cell 1, the film ends 1.21 eV lower in r²SCAN once the guest is taken out again, and that gain isn't counted.", "At charge +4 in cell 2, the charge may only just stay at the guest, as it didn't in the search's first look, which can have been at another site.", "At charge +4 in cell 2, the film ends 0.09 eV lower in r²SCAN once the guest is taken out again, and that gain isn't counted.", "At charge +6 in cell 1, the film ends 1.21 eV lower in r²SCAN once the guest is taken out again, and that gain isn't counted.", "At charge +6, the cells' sites rank quite differently in PBEsol than in r²SCAN, so the mean there is probably too high, and its levels unsure."]}, "run_times": ["the guest's starting places, by geometry alone, 2 runs: 5 s each on 4 vCPUs (AMD EPYC 9755).", "relaxations with a learned potential, and not DFT, 28 runs (113 atoms): 4 to 21 s each on one shared H100.", "relaxations at each charge, in r²SCAN at the searches' cutoff, in our DFT code, 2 runs (113 atoms): 192 to 300 s each on one H100.", "relaxations at each charge, in r²SCAN at the searches' cutoff, in our DFT code, 3 runs (113 atoms): 1,166 to 2,422 s each on 4 vCPUs (AMD EPYC 9755).", "single points in r²SCAN, then r²SCAN+rVV10, then PBEsol, with the search for lower states, in our DFT code, 12 runs (112 to 113 atoms): 168 to 789 s each on 8 vCPUs (AMD EPYC, AMD EPYC 9755).", "single points in HSE06, then DD-PBE0, with the search for lower states, in our DFT code, 2 runs (112 atoms): 21 to 22 s each on one H200.", "relaxations of the film with the guest taken out, in r²SCAN at the searches' cutoff, in our DFT code, 5 runs (112 atoms): 100 to 1,069 s each on 4 vCPUs (AMD EPYC, AMD EPYC 9755).", "single points in r²SCAN, with the search for lower states, in our DFT code, 5 runs (112 atoms): 174 to 752 s each on 8 vCPUs (AMD EPYC 9755).", "single points in HSE06, then DD-PBE0, with the search for lower states, in our DFT code, 10 runs (113 atoms): 19 to 60 s each on one H100.", "the free atom in r²SCAN, in our DFT code (1 atoms): 44 s on 8 vCPUs (AMD EPYC).", "the free atom in r²SCAN+rVV10, in our DFT code (1 atoms): 45 s on 8 vCPUs (AMD EPYC).", "the free atom in PBEsol, in our DFT code (1 atoms): 18 s on 8 vCPUs (AMD EPYC).", "the free atom in HSE06, in our DFT code (1 atoms): 46 s on 8 vCPUs (AMD EPYC).", "the free atom in DD-PBE0, in our DFT code (1 atoms): 56 s on 8 vCPUs (AMD EPYC 9755).", "the guest's own crystal, relaxed in r²SCAN, in our DFT code (1 atoms): 10 s on 8 vCPUs (AMD EPYC).", "the guest's own crystal, relaxed in r²SCAN+rVV10, in our DFT code (1 atoms): 9 s on 8 vCPUs (AMD EPYC).", "the guest's own crystal, relaxed in PBEsol, in our DFT code (1 atoms): 8 s on 8 vCPUs (AMD EPYC)."]}